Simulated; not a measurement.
{"formula": "V3Rh5", "space_group": "Amm2", "property": "relaxed structure and formation energy", "method": {"name": "r²SCAN", "program": "dft", "known_error": "On magnetic metals in our tests, it missed measured formation enthalpies by 0.08 eV per atom and volumes by 2% on average. Its competing phases and elements may have used one too. Put on one zero, their energies agreed within 0.13 meV per atom in nine of ten, but about one magnetic run in fifty ended in another state."}, "notes": ["A learned potential took the relaxation's first steps, and DFT finished it. No distortion of lower symmetry was looked for, except any that an order of spins or orbitals brings, so the crystal may be unstable against one.", "The hull is built from a list of measured and predicted phases of these elements, in the same method. Most of those were relaxed by a learned potential and then loosely by DFT, which in a few left the potential's cell as it was.", "In our tests the cohesive energies of 22 transition metals missed by 0.4 eV per atom on average, and a compound carries its elements' errors in proportion.", "The states at the Fermi level are averaged over about 0.1 eV.", "A label such as V1 counts that element's sites, in the structure's order.", "The formation energy is relative to bcc V and fcc Rh.", "Our list of phases has no other structure of this formula, so none was compared.", "The relaxed crystal is itself among the listed phases, one from the Materials Project.", "r²SCAN can give a metal moments that are too large, or that the real one lacks, and can choose the wrong order."], "structure": {"cell": {"a": 4.29, "b": 5.413, "c": 9.286}, "sites": [["V", "2a", 0, 0, 0], ["V", "2a", 0, 0, 0.4951], ["V", "2b", 0.5, 0, 0.6715], ["Rh", "2b", 0.5, 0, 0.1661], ["Rh", "4d", 0, 0.2499, 0.2421], ["Rh", "4e", 0.5, 0.2481, 0.9199]], "relaxed_in": "r²SCAN", "before_relaxation": {"source": "a calculated one from the Materials Project", "space_group": "Amm2", "cell": {"a": 4.294, "b": 5.44, "c": 9.314}, "sites": [["V", "2a", 0, 0, 0], ["V", "2a", 0, 0, 0.4952], ["V", "2b", 0.5, 0, 0.6737], ["Rh", "2b", 0.5, 0, 0.1668], ["Rh", "4d", 0, 0.2497, 0.2431], ["Rh", "4e", 0.5, 0.2484, 0.9208]]}}, "values": {"formation_energy_eV_per_atom": -0.415, "energy_above_hull_meV_per_atom": 18, "cohesive_energy_eV_per_atom": 5.57, "band_gap_eV": 0.0, "states_at_fermi_level_per_eV_per_atom": 0.6, "unenhanced_sommerfeld_coefficient_mJ_per_K2_per_mol_of_atoms": 1.42, "density_g_per_cm3": 10.28, "volume_Å3_per_atom": 13.48, "magnetic_order": "antiferromagnetic", "kind_of_order_is_decided_in_this_method": true, "net_moment_μB_per_formula_unit": 0.0, "dimensions_of_bonding": 3, "is_polar": true, "nearest_neighbours_Å": {"V–Rh": 2.62, "Rh–Rh": 2.63}, "neighbours": {"V1": "10 Rh (2 at 2.62, 6 at 2.64 and 2 at 2.75 Å) and 2 V at 2.71 Å [anticuboctahedron]", "V2": "8 Rh (4 at 2.64, 2 at 2.66 and 2 at 2.71 Å) and 4 V (2 at 2.70 and 2 at 2.71 Å) [anticuboctahedron]", "V3": "10 Rh (4 at 2.62, 2 at 2.67 and 4 at 2.71 Å) and 2 V at 2.70 Å [anticuboctahedron]", "Rh1": "8 Rh (4 at 2.63, 2 at 2.65 and 2 at 2.72 Å) and 4 V (2 at 2.64 and 2 at 2.71 Å) [anticuboctahedron]", "Rh2": "6 V at 2.62 to 2.75 Å and 6 Rh (2 at 2.63 and 4 at 2.71 Å) [anticuboctahedron]", "Rh3": "6 V (4 at 2.64, 1 at 2.67 and 1 at 2.71 Å) and 6 Rh at 2.65 to 2.73 Å [anticuboctahedron]"}, "lowest_mixture_of_other_formulas": [{"formula": "VRh3", "space_group": "P6_3/mmc", "share_of_atoms": 0.5, "formation_energy_eV_per_atom": -0.424, "structure_is_from": "the Materials Project"}, {"formula": "VRh", "space_group": "Cmmm", "share_of_atoms": 0.5, "formation_energy_eV_per_atom": -0.442, "structure_is_from": "the Materials Project"}], "energy_above_that_mixture_meV_per_atom": 18}, "notes_on_the_results": {"notes": ["The VRh₃ in the mixture lies 9 meV per atom below a measured form, which is in space group Pm-3m (COD 1523066)."]}, "run_times": {"relaxation_and_ground_state": ["r²SCAN single point, 6 runs (8 atoms): from 14 s (96 k-points, spin-polarised) to 32 s (512 k-points, spin-polarised, light settings) on 4 vCPUs (AMD EPYC), summing to 2.3 min.", "r²SCAN single point, 12 runs (spin-polarised): from 15 s (16 atoms, 210 k-points, light settings) to 79 s (16 atoms, 480 k-points) on 16 vCPUs (AMD EPYC), summing to 9.7 min.", "r²SCAN relaxation, 2 runs (spin-polarised, 5 steps): 22 s (8 atoms, 360 k-points) and 53 s (16 atoms, 180 k-points) on 16 vCPUs (AMD EPYC).", "r²SCAN single point, 3 runs (8 atoms, 420 k-points, spin-polarised, light settings): 1.9 to 5.3 min each on 4 vCPUs (AMD EPYC), summing to 12 min.", "r²SCAN single point, 5 runs (16 atoms, spin-polarised, light settings): from 95 s (210 k-points) to 3.3 min (240 k-points) on 16 vCPUs (AMD EPYC), summing to 12 min.", "r²SCAN relaxation, 2 runs (16 atoms, 180 k-points, spin-polarised, 7 steps): 13 to 14 min each on 16 vCPUs (AMD EPYC).", "r²SCAN single point with band energies (16 atoms, 480 k-points, bands at 279 k-points, spin-polarised): 2.5 min on 16 vCPUs (AMD EPYC).", "Together these used 15 vCPU-hours."]}}